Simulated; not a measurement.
{"formula": "La2V2N5", "space_group": "P1", "property": "magnetic ordering temperature, exchange couplings and magnons", "method": {"name": "r²SCAN linear response, with a classical Monte Carlo", "program": "The DFT code and UppASD 6.0.2"}, "notes": ["These values belong to the calculated collinear order, which may well not be the real one, and another order would have others.", "The spins are turned slightly, with all the electrons free to relax, and the energy is mapped on E = −Σ J e·e over pairs of unit vectors, so a positive J favours parallel spins.", "The magnons are from linear spin-wave theory without anisotropy.", "The Curie–Weiss temperature is much rougher than an ordering temperature, and can have the wrong sign where couplings compete.", "A coupling's neighbours are the number of such pairs that an atom of its first site has, on average.", "With the same couplings, quantum spins S would have mean-field and Curie–Weiss temperatures (S + 1)/S times as large as these classical ones.", "An element's sites are numbered as they come in the structure.", "The remaining notes are on the crystal's structure and ground state.", "r²SCAN can choose the wrong magnetic order, or give one to a crystal that really has none."], "caution": "Some of these results are doubtful; see the notes after them.", "values": {"neel_temperature_K": 58, "mean_field_temperature_K": 132, "curie_weiss_temperature_K": 32, "model_keeps_the_order": true, "magnon_bandwidth_meV": 114, "fastest_magnon_speed_km_per_s": 25, "slowest_magnon_speed_km_per_s": 1.3, "mean_spins_with_what_they_induce_μB": {"V3": 0.79, "V1": 0.77}, "chief_couplings": [{"pair": "V3–V1", "distance_Å": 3.98, "neighbours": 2, "spins": "parallel", "J_meV": 8.0}, {"pair": "V3–V1", "distance_Å": 3.98, "neighbours": 2, "spins": "opposed", "J_meV": -6.9}, {"pair": "V3–V3", "distance_Å": 5.51, "neighbours": 2, "spins": "parallel", "J_meV": 2.5}, {"pair": "V3–V3", "distance_Å": 5.75, "neighbours": 2, "spins": "opposed", "J_meV": -0.7}, {"pair": "V3–V3", "distance_Å": 7.96, "neighbours": 2, "spins": "opposed", "J_meV": 1.5}, {"pair": "V3–V3", "distance_Å": 7.96, "neighbours": 2, "spins": "opposed", "J_meV": -0.7}, {"pair": "V3–V3", "distance_Å": 8.81, "neighbours": 4, "spins": "half opposed", "J_meV": 0.1}, {"pair": "V3–V3", "distance_Å": 8.81, "neighbours": 2, "spins": "parallel", "J_meV": -0.08}, {"pair": "V3–V3", "distance_Å": 8.81, "neighbours": 2, "spins": "opposed", "J_meV": 0.06}, {"pair": "V1–V1", "distance_Å": 5.51, "neighbours": 2, "spins": "parallel", "J_meV": 2.5}, {"pair": "V1–V1", "distance_Å": 7.96, "neighbours": 2, "spins": "opposed", "J_meV": 1.5}, {"pair": "V1–V1", "distance_Å": 7.96, "neighbours": 2, "spins": "opposed", "J_meV": -0.6}]}, "structure": {"cell": {"a": 5.506, "b": 5.745, "c": 8.791, "alpha": 108.98, "beta": 108.02, "gamma": 90.02}, "sites": [["La", "1a", 0, 0, 0], ["La", "1a", 0.2299, 0.2492, 0.4429], ["La", "1a", 0.4988, 0.5353, 0], ["La", "1a", 0.7309, 0.7268, 0.4437], ["V", "1a", 0.1432, 0.6409, 0.2475], ["V", "1a", 0.3271, 0.9493, 0.713], ["V", "1a", 0.6419, 0.1395, 0.2443], ["V", "1a", 0.8258, 0.2979, 0.7108], ["N", "1a", 0.0092, 0.0342, 0.7201], ["N", "1a", 0.2495, 0.7204, 0.4956], ["N", "1a", 0.3283, 0.3775, 0.2047], ["N", "1a", 0.3564, 0.8886, 0.2324], ["N", "1a", 0.4766, 0.8878, 0.8967], ["N", "1a", 0.5085, 0.2217, 0.7204], ["N", "1a", 0.7471, 0.3067, 0.4933], ["N", "1a", 0.8292, 0.3627, 0.2051], ["N", "1a", 0.8575, 0.8769, 0.2327], ["N", "1a", 0.9768, 0.5462, 0.8903]], "relaxed_in": "r²SCAN", "starting_structure": "a calculated one from the Alexandria database"}, "ground_state": {"method": "r²SCAN", "program": "dft", "energy_above_hull_meV_per_atom": 11, "magnetic_order": "antiferromagnetic", "kind_of_order_is_decided_in_this_method": false}, "notes_on_the_results": {"notes": ["In this calculation it is an insulator, with a gap of 0.45 eV. That is judged on a k-mesh, between whose points so narrow a gap may close. The moment on V2 (0.11 μB) counts as induced, and not as a spin. Induced moments are by Hirshfeld's partitioning.", "All of one atom's couplings add up to: V3 +34.3, V1 +33.9 meV. In such a sum each counts as positive where it favours this order. The model fades them out between 7 and 14 Å, and each sum is of the faded ones, though the chief couplings are given whole. In the model, parallel spins lie 13 meV per spin above this order, with the structure held.", "In the model this order is stable against every small turn, so no spiral, canting or other order lies lower.", "In one direction its order has next to no stiffness, since its layers or chains are hardly coupled or since couplings cancel, and a lone layer or chain of such spins never quite orders. So the Monte Carlo's figure is only an estimate: the temperature at which the order spreads across the finite sample that was simulated, or across one of its layers. Whether and where the real crystal orders would depend on its anisotropy and on quantum fluctuations, which are left out.", "The response is on a k-mesh of 72 points, with a smearing of 0.05 eV.", "The remaining notes are on the crystal's structure and ground state.", "The crystal's structure is within 0.1 Å of space group Cc.", "The crystal's relaxation began in space group Ima2 with 18 atoms in the primitive cell, and didn't keep that symmetry.", "The magnetic order is undecided, since the states that were compared may fill their orbitals differently.", "The pattern of the opposed spins is in doubt, since the order that was lowest in rougher runs seems to lack a change of structure by which the ground state gained.", "Against the structure on which the magnetic orders were first compared, the lowest one's relaxation strains the crystal by up to 2.0% and shifts atoms by up to 0.30 Å.", "An earlier run with moments ended about 10 meV per atom below the ground state that is given, in a state of the electrons that the final runs didn't find again. So the crystal's energy is probably too high by about that, and the differences between its magnetic orders are in doubt.", "Without a U, the gap in r²SCAN of a compound with moments on an open d shell can be several times too narrow."]}, "run_times": {"this_property": ["r²SCAN single point (36 atoms, 36 k-points, spin-polarised, light settings): 21 s on 16 vCPUs (Intel Xeon).", "r²SCAN single point with exchange couplings (36 atoms, 72 k-points, spin-polarised): 14 min on 16 vCPUs (Intel Xeon).", "UppASD, classical Heisenberg Monte Carlo temperature scan with the model's ground state and spin waves (4 spins and 172 couplings per cell, supercells of some thousands of spins): 1.7 min on 2 vCPUs (AMD EPYC).", "Together these used 3.8 vCPU-hours."]}}